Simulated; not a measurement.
{"formula": "Sr3NiRh2O9", "space_group": "P-3m1", "property": "band gap", "method": {"name": "HSE06, without phonons or spin–orbit coupling", "program": "The DFT code, with its own PAW data", "known_error": "In our tests on 44 magnetic insulators of 3d metals, HSE06 missed the measured gap, mostly an edge of absorption, by 0.7 eV on average, and was usually too wide."}, "notes": ["An atomic sphere holds only a third to three quarters of a 4d or 5d ion's spin.", "The remaining notes are on the crystal's structure and ground state.", "r²SCAN+U can choose the wrong magnetic order, or give one to a crystal that really has none."], "caution": "Some of these results are doubtful; see the notes after them.", "structure": {"cell": {"a": 5.543, "c": 6.809}, "sites": [["Sr", "1a", 0, 0, 0], ["Sr", "2d", "1/3", "2/3", 0.3421], ["Ni", "1b", 0, 0, 0.5], ["Rh", "2d", "1/3", "2/3", 0.8317], ["O", "3e", 0.5, 0, 0], ["O", "6i", 0.1701, 0.8299, 0.6715]], "relaxed_in": "r²SCAN+U (U = 2.4 eV on Ni)", "starting_structure": "a calculated one from the Alexandria database"}, "values": {"band_gap_eV": 0.55, "gap_type": null, "least_direct_gap_eV": null, "sizes_of_the_largest_moments_within_atomic_spheres_μB": {"Ni": 1.74, "Rh": 1.14, "O": 0.21}}, "ground_state": {"method": "r²SCAN+U", "program": "dft", "energy_above_hull_meV_per_atom": 6, "band_gap_eV": 0.0, "magnetic_order": "ferromagnetic"}, "notes_on_the_results": {"notes": ["By itself the majority spin has a gap of 2.03 eV, and the minority spin one of 0.55.", "The band edges were sought over the whole zone, but the least direct gap wasn't.", "HSE06's state is the lowest that the DFT code found in a search among other orbitals, spin states and valences, in the ground state's cell and magnetic order.", "It lies 13 meV per atom below the state that HSE06 reaches without a search, which has no gap.", "Its electrons have less symmetry than the structure, which wasn't relaxed in that state.", "A distortion would probably widen the gap.", "The search can miss a lower state, and doesn't try orders of the charges or orbitals that need a larger cell.", "The gap is from a k-mesh of 100 points, and changes by under 1% on one of 294.", "HSE06 can hold up moments and open a false gap in a compound of a 4d or 5d metal that is really a metal, as many ruthenates and molybdates are.", "The structure was relaxed as a metal's, since r²SCAN+U leaves it no gap.", "The remaining notes are on the crystal's structure and ground state.", "The Rh ions lie on a symmetry axis and, by a rough count from the net moment, may have their d level partly filled, and no run started from a Jahn–Teller distortion that alternates from ion to ion. So r²SCAN+U could have missed a gap that needs such a distortion, or an order of the orbitals or charges.", "The crystal comes out as a metal with its U, which suits insulators: a U favours moments, and an order of charges or orbitals that would open a gap can be missed.", "The ground state leaves out spin–orbit coupling, which is strong on Rh, and can change or remove the moments, and with them the order and any gap."]}, "run_times": {"this_property": ["HSE06 single point (15 atoms, 100 k-points, spin-polarised): 77 s on 16 vCPUs (Intel Xeon).", "HSE06 search for a lower state of the electrons (15 atoms, 100 k-points, spin-polarised): 25 min on 16 vCPUs (Intel Xeon).", "HSE06 single point with a search for the band edges (15 atoms, 100 k-points, spin-polarised): 4.8 min on 16 vCPUs (Intel Xeon).", "HSE06 single point with a search for the band edges, on a denser k-mesh (15 atoms, 294 k-points, spin-polarised): 6.4 min on 16 vCPUs (Intel Xeon).", "Together these used 10 vCPU-hours."]}}